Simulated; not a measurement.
{"series": "O K edges: perfect cells of amorphous In–Ga–Zn oxide (In:Ga:Zn = 1:2:1)", "what_changes": "the cell, or the atom", "about": "These values are gathered from the members' own records, and the series may have further members that aren't given here. A pair of members is compared in the methods that have both. The methods disagree on it if two put it in opposite orders, each by more than any stated margin, and it's otherwise too close to tell if one is within that margin. Signs are counted likewise. A percentage is null where the mean size is within the margin. Agreement between methods doesn't show that they're right.", "quantities": [{"quantity": "the edge of an O drawn at random, in eV", "methods_and_checks": ["Plane-wave PAW DFT in VASP 6.6.1, with the potentials In_d, Ga_d_GW, Zn, O and H, at 450 eV, in a periodic amorphous cell of about 72 metal atoms, made self-consistent at the one k-point (¼, ¼, ¼). Each run begins with a rough one in PBEsol, which in a charged cell gives a BRMIX warning, as it starts from neutral atoms. Every run is a single point at a structure that r²SCAN relaxed in our DFT code, in a cell that a learned potential had quenched. The O K edge is the absorption of X-rays by one O's 1s electron, in the dipole approximation, as the mean of three polarisations. The cell is made self-consistent, without spin, with a whole 1s electron or half of one taken from that O and from the cell, in the meta-GGA r²SCAN or LAK. With that density held, the empty levels are found at four special k-points. A line's energy is its level, plus the cost in total energy of the whole hole in the same functional, plus one constant for each method, which puts crystalline ZnO's highest peak at 537.6 eV, the median of seven published spectra, which span 1.1 eV. Lines are Gaussians, 1 eV wide at half height, and there are no vibrations or excitations of a second electron. Everything is for 528 to 548 eV. The edge is where the cross-section first reaches 0.25 Mb, the mean energy is weighted by it, and a peak is a maximum that stands out by 3% of the highest. An initial-state shift is the depth of r²SCAN's 1s level with no hole, less the mean in the perfect cell. The O were drawn at random. In, Ga and Zn count as bonded to O within 2.65, 2.35 and 2.5 Å, and to H within 2.45, 2.2 and 2.25, and H to O within 1.3. At three sites in r²SCAN with a whole hole, a 3×3×3 mesh in place of the four k-points changed the cross-section by 1% on average, and moved the edge and peaks by at most 0.1 eV, though a faint peak can come or go. No larger cell was tried, and no second code has repeated a spectrum. Six measured peaks of crystalline β-Ga₂O₃, In₂O₃ and Mg(OH)₂ were compared with our nearest ones. On the scale that we had fixed beforehand, from the highest peaks of ZnO and MgO, r²SCAN's with a whole hole were 1.0 eV off on average, or 30% of the peaks' spacing, which misses our bar of 15%. That matched different peaks of MgO, so after seeing the spectra we set the scale here on ZnO alone. On it the miss is 0.5 eV (15%) with a whole hole in either functional, which is no fresh test. Half a hole does as well on the oxides, but gives no separate first peak in the hydroxide. The heights weren't checked, and we found no measured spectrum of a film like these or of a defect."], "members": [{"member": "cell 1, O 104 (In2Zn)", "r²SCAN, whole hole": 531.06, "r²SCAN, half a hole": 530.91, "LAK, whole hole": 531.0}, {"member": "cell 1, O 106 (In2Ga)", "r²SCAN, whole hole": 531.94, "r²SCAN, half a hole": 531.89, "LAK, whole hole": 531.88}, {"member": "cell 1, O 140 (Ga3)", "r²SCAN, whole hole": 533.23, "r²SCAN, half a hole": 533.45, "LAK, whole hole": 533.1}, {"member": "cell 1, O 156 (InGa2)", "r²SCAN, whole hole": 532.73, "r²SCAN, half a hole": 532.81, "LAK, whole hole": 532.68}, {"member": "cell 1, O 160 (Ga2Zn2)", "r²SCAN, whole hole": 532.74, "r²SCAN, half a hole": 532.78, "LAK, whole hole": 532.68}, {"member": "cell 1, O 170 (In3)", "r²SCAN, whole hole": 531.59, "r²SCAN, half a hole": 531.47, "LAK, whole hole": 531.56}, {"member": "cell 1, O 81 (InGa2)", "r²SCAN, whole hole": 532.15, "r²SCAN, half a hole": 532.21, "LAK, whole hole": 532.1}, {"member": "cell 1, O 86 (Ga2Zn)", "r²SCAN, whole hole": 532.98, "r²SCAN, half a hole": 533.12, "LAK, whole hole": 532.97}, {"member": "cell 2, O 144 (InGaZn)", "r²SCAN, whole hole": 531.87, "r²SCAN, half a hole": 531.99, "LAK, whole hole": 531.81}, {"member": "cell 2, O 155 (In2Ga)", "r²SCAN, whole hole": 531.08, "r²SCAN, half a hole": 530.89, "LAK, whole hole": 531.01}, {"member": "cell 2, O 156 (In2GaZn)", "r²SCAN, whole hole": 531.97, "r²SCAN, half a hole": 531.89, "LAK, whole hole": 531.93}, {"member": "cell 2, O 159 (GaZn3)", "r²SCAN, whole hole": 532.57, "r²SCAN, half a hole": 532.59, "LAK, whole hole": 532.5}, {"member": "cell 2, O 167 (InGaZn)", "r²SCAN, whole hole": 531.85, "r²SCAN, half a hole": 531.69, "LAK, whole hole": 531.72}, {"member": "cell 2, O 168 (InGa2)", "r²SCAN, whole hole": 532.5, "r²SCAN, half a hole": 532.42, "LAK, whole hole": 532.5}, {"member": "cell 2, O 74 (InGaZn2)", "r²SCAN, whole hole": 532.45, "r²SCAN, half a hole": 532.31, "LAK, whole hole": 532.39}, {"member": "cell 2, O 75 (InGa2Zn)", "r²SCAN, whole hole": 532.66, "r²SCAN, half a hole": 532.59, "LAK, whole hole": 532.6}, {"member": "cell 3, O 109 (InGa2)", "r²SCAN, whole hole": 532.87, "r²SCAN, half a hole": 532.92, "LAK, whole hole": 532.84}, {"member": "cell 3, O 111 (Ga2Zn)", "r²SCAN, whole hole": 532.41, "r²SCAN, half a hole": 532.61, "LAK, whole hole": 532.32}, {"member": "cell 3, O 114 (In2GaZn)", "r²SCAN, whole hole": 532.32, "r²SCAN, half a hole": 532.24, "LAK, whole hole": 532.25}, {"member": "cell 3, O 121 (In4)", "r²SCAN, whole hole": 531.9, "r²SCAN, half a hole": 531.74, "LAK, whole hole": 531.84}, {"member": "cell 3, O 122 (Ga3)", "r²SCAN, whole hole": 532.83, "r²SCAN, half a hole": 532.97, "LAK, whole hole": 532.79}, {"member": "cell 3, O 140 (InGa2Zn)", "r²SCAN, whole hole": 532.83, "r²SCAN, half a hole": 532.82, "LAK, whole hole": 532.77}, {"member": "cell 3, O 146 (InGaZn)", "r²SCAN, whole hole": 531.97, "r²SCAN, half a hole": 531.92, "LAK, whole hole": 531.91}, {"member": "cell 3, O 152 (In2GaZn)", "r²SCAN, whole hole": 531.93, "r²SCAN, half a hole": 531.76, "LAK, whole hole": 531.81}, {"member": "cell 4, O 100 (InGa2)", "r²SCAN, whole hole": 532.36, "r²SCAN, half a hole": 532.46, "LAK, whole hole": 532.32}, {"member": "cell 4, O 115 (GaZn2)", "r²SCAN, whole hole": 532.11, "r²SCAN, half a hole": 532.17, "LAK, whole hole": 531.85}, {"member": "cell 4, O 131 (Ga2Zn)", "r²SCAN, whole hole": 532.43, "r²SCAN, half a hole": 532.54, "LAK, whole hole": 532.36}, {"member": "cell 4, O 165 (InGa2Zn)", "r²SCAN, whole hole": 533.02, "r²SCAN, half a hole": 533.06, "LAK, whole hole": 532.99}, {"member": "cell 4, O 170 (In2Ga)", "r²SCAN, whole hole": 531.94, "r²SCAN, half a hole": 531.8, "LAK, whole hole": 531.9}, {"member": "cell 4, O 81 (In3Ga)", "r²SCAN, whole hole": 531.99, "r²SCAN, half a hole": 531.79, "LAK, whole hole": 531.97}, {"member": "cell 4, O 91 (In2Ga)", "r²SCAN, whole hole": 531.83, "r²SCAN, half a hole": 531.85, "LAK, whole hole": 531.8}, {"member": "cell 4, O 97 (In2GaZn)", "r²SCAN, whole hole": 532.75, "r²SCAN, half a hole": 532.79, "LAK, whole hole": 532.75}, {"member": "cell 5, O 110 (Ga2Zn)", "r²SCAN, whole hole": 532.39, "r²SCAN, half a hole": 532.74, "LAK, whole hole": 532.23}, {"member": "cell 5, O 118 (In2Ga2)", "r²SCAN, whole hole": 532.47, "r²SCAN, half a hole": 532.32, "LAK, whole hole": 532.34}, {"member": "cell 5, O 143 (InGaZn2)", "r²SCAN, whole hole": 532.34, "r²SCAN, half a hole": 532.33, "LAK, whole hole": 532.26}, {"member": "cell 5, O 146 (InGaZn2)", "r²SCAN, whole hole": 532.26, "r²SCAN, half a hole": 532.21, "LAK, whole hole": 532.19}, {"member": "cell 5, O 167 (InGa2)", "r²SCAN, whole hole": 532.04, "r²SCAN, half a hole": 531.98, "LAK, whole hole": 531.92}, {"member": "cell 5, O 79 (Ga2Zn)", "r²SCAN, whole hole": 532.57, "r²SCAN, half a hole": 532.69, "LAK, whole hole": 532.42}, {"member": "cell 5, O 83 (InGa2)", "r²SCAN, whole hole": 532.79, "r²SCAN, half a hole": 532.8, "LAK, whole hole": 532.73}, {"member": "cell 5, O 94 (In2Ga)", "r²SCAN, whole hole": 532.06, "r²SCAN, half a hole": 531.93, "LAK, whole hole": 532.03}, {"member": "cell 6, O 100 (InGaZn)", "r²SCAN, whole hole": 531.22, "r²SCAN, half a hole": 531.18, "LAK, whole hole": 531.16}, {"member": "cell 6, O 104 (InGaZn2)", "r²SCAN, whole hole": 532.33, "r²SCAN, half a hole": 532.3, "LAK, whole hole": 532.19}, {"member": "cell 6, O 121 (InGa2)", "r²SCAN, whole hole": 531.79, "r²SCAN, half a hole": 531.65, "LAK, whole hole": 531.75}, {"member": "cell 6, O 140 (InGa2)", "r²SCAN, whole hole": 532.03, "r²SCAN, half a hole": 531.84, "LAK, whole hole": 531.9}, {"member": "cell 6, O 149 (InGaZn)", "r²SCAN, whole hole": 532.01, "r²SCAN, half a hole": 531.86, "LAK, whole hole": 531.9}, {"member": "cell 6, O 158 (InGa2)", "r²SCAN, whole hole": 532.62, "r²SCAN, half a hole": 532.54, "LAK, whole hole": 532.6}, {"member": "cell 6, O 86 (InGa2)", "r²SCAN, whole hole": 532.34, "r²SCAN, half a hole": 532.39, "LAK, whole hole": 532.32}, {"member": "cell 6, O 99 (InGaZn)", "r²SCAN, whole hole": 531.86, "r²SCAN, half a hole": 531.87, "LAK, whole hole": 531.79}, {"member": "cell 7, O 110 (InGaZn)", "r²SCAN, whole hole": 532.14, "r²SCAN, half a hole": 532.11, "LAK, whole hole": 532.13}, {"member": "cell 7, O 121 (InGa2)", "r²SCAN, whole hole": 532.35, "r²SCAN, half a hole": 532.38, "LAK, whole hole": 532.34}, {"member": "cell 7, O 140 (In2GaZn)", "r²SCAN, whole hole": 531.73, "r²SCAN, half a hole": 531.57, "LAK, whole hole": 531.73}, {"member": "cell 7, O 149 (Ga2Zn)", "r²SCAN, whole hole": 533.09, "r²SCAN, half a hole": 533.09, "LAK, whole hole": 533.03}, {"member": "cell 7, O 170 (In2Ga)", "r²SCAN, whole hole": 532.0, "r²SCAN, half a hole": 532.04, "LAK, whole hole": 531.92}, {"member": "cell 7, O 74 (InGa2)", "r²SCAN, whole hole": 532.32, "r²SCAN, half a hole": 532.29, "LAK, whole hole": 532.31}, {"member": "cell 7, O 80 (GaZn3)", "r²SCAN, whole hole": 533.02, "r²SCAN, half a hole": 533.04, "LAK, whole hole": 532.96}, {"member": "cell 7, O 93 (InGa2)", "r²SCAN, whole hole": 532.65, "r²SCAN, half a hole": 532.8, "LAK, whole hole": 532.69}, {"member": "cell 8, O 106 (Ga3)", "r²SCAN, whole hole": 532.62, "r²SCAN, half a hole": 532.77, "LAK, whole hole": 532.46}, {"member": "cell 8, O 127 (Ga2)", "r²SCAN, whole hole": 531.96, "r²SCAN, half a hole": 532.05, "LAK, whole hole": 531.82}, {"member": "cell 8, O 136 (InGa2Zn)", "r²SCAN, whole hole": 532.32, "r²SCAN, half a hole": 532.26, "LAK, whole hole": 532.27}, {"member": "cell 8, O 160 (InGaZn)", "r²SCAN, whole hole": 532.05, "r²SCAN, half a hole": 532.02, "LAK, whole hole": 532.03}, {"member": "cell 8, O 164 (Ga2Zn2)", "r²SCAN, whole hole": 532.9, "r²SCAN, half a hole": 532.99, "LAK, whole hole": 532.82}, {"member": "cell 8, O 168 (GaZn2)", "r²SCAN, whole hole": 532.23, "r²SCAN, half a hole": 532.11, "LAK, whole hole": 532.14}, {"member": "cell 8, O 77 (In2GaZn)", "r²SCAN, whole hole": 532.13, "r²SCAN, half a hole": 532.0, "LAK, whole hole": 532.11}, {"member": "cell 8, O 87 (In2Ga)", "r²SCAN, whole hole": 532.01, "r²SCAN, half a hole": 531.97, "LAK, whole hole": 531.97}], "agreement": {"margin": 0.1, "all methods": {"on_each_member's_sign": {"agree": 64, "disagree": 0}, "on_each_pair's_order": {"agree": 1587, "disagree": 26, "too_close_to_tell": 403}}, "r²SCAN, half a hole against r²SCAN, whole hole": {"on_each_member's_sign": {"agree": 64, "disagree": 0}, "on_each_pair's_order": {"agree": 1636, "disagree": 8, "too_close_to_tell": 372}, "mean_difference": -0.0145, "mean_absolute_difference_as_percent_of_the_mean_size": 0.0, "mean_absolute_difference_in_changes_between_members_as_percent_of_their_mean_size": 25.1}, "LAK, whole hole against r²SCAN, whole hole": {"on_each_member's_sign": {"agree": 64, "disagree": 0}, "on_each_pair's_order": {"agree": 1666, "disagree": 1, "too_close_to_tell": 349}, "mean_difference": -0.0647, "mean_absolute_difference_as_percent_of_the_mean_size": 0.0, "mean_absolute_difference_in_changes_between_members_as_percent_of_their_mean_size": 10.3}}}, {"quantity": "the mean energy of an O drawn at random, in eV", "methods_and_checks": ["Plane-wave PAW DFT in VASP 6.6.1, with the potentials In_d, Ga_d_GW, Zn, O and H, at 450 eV, in a periodic amorphous cell of about 72 metal atoms, made self-consistent at the one k-point (¼, ¼, ¼). Each run begins with a rough one in PBEsol, which in a charged cell gives a BRMIX warning, as it starts from neutral atoms. Every run is a single point at a structure that r²SCAN relaxed in our DFT code, in a cell that a learned potential had quenched. The O K edge is the absorption of X-rays by one O's 1s electron, in the dipole approximation, as the mean of three polarisations. The cell is made self-consistent, without spin, with a whole 1s electron or half of one taken from that O and from the cell, in the meta-GGA r²SCAN or LAK. With that density held, the empty levels are found at four special k-points. A line's energy is its level, plus the cost in total energy of the whole hole in the same functional, plus one constant for each method, which puts crystalline ZnO's highest peak at 537.6 eV, the median of seven published spectra, which span 1.1 eV. Lines are Gaussians, 1 eV wide at half height, and there are no vibrations or excitations of a second electron. Everything is for 528 to 548 eV. The edge is where the cross-section first reaches 0.25 Mb, the mean energy is weighted by it, and a peak is a maximum that stands out by 3% of the highest. An initial-state shift is the depth of r²SCAN's 1s level with no hole, less the mean in the perfect cell. The O were drawn at random. In, Ga and Zn count as bonded to O within 2.65, 2.35 and 2.5 Å, and to H within 2.45, 2.2 and 2.25, and H to O within 1.3. At three sites in r²SCAN with a whole hole, a 3×3×3 mesh in place of the four k-points changed the cross-section by 1% on average, and moved the edge and peaks by at most 0.1 eV, though a faint peak can come or go. No larger cell was tried, and no second code has repeated a spectrum. Six measured peaks of crystalline β-Ga₂O₃, In₂O₃ and Mg(OH)₂ were compared with our nearest ones. On the scale that we had fixed beforehand, from the highest peaks of ZnO and MgO, r²SCAN's with a whole hole were 1.0 eV off on average, or 30% of the peaks' spacing, which misses our bar of 15%. That matched different peaks of MgO, so after seeing the spectra we set the scale here on ZnO alone. On it the miss is 0.5 eV (15%) with a whole hole in either functional, which is no fresh test. Half a hole does as well on the oxides, but gives no separate first peak in the hydroxide. The heights weren't checked, and we found no measured spectrum of a film like these or of a defect."], "members": [{"member": "cell 1, O 104 (In2Zn)", "r²SCAN, whole hole": 538.2, "r²SCAN, half a hole": 538.33, "LAK, whole hole": 538.11}, {"member": "cell 1, O 106 (In2Ga)", "r²SCAN, whole hole": 538.16, "r²SCAN, half a hole": 538.56, "LAK, whole hole": 538.1}, {"member": "cell 1, O 140 (Ga3)", "r²SCAN, whole hole": 539.07, "r²SCAN, half a hole": 539.54, "LAK, whole hole": 539.01}, {"member": "cell 1, O 156 (InGa2)", "r²SCAN, whole hole": 538.33, "r²SCAN, half a hole": 538.75, "LAK, whole hole": 538.27}, {"member": "cell 1, O 160 (Ga2Zn2)", "r²SCAN, whole hole": 538.49, "r²SCAN, half a hole": 538.93, "LAK, whole hole": 538.46}, {"member": "cell 1, O 170 (In3)", "r²SCAN, whole hole": 538.31, "r²SCAN, half a hole": 538.47, "LAK, whole hole": 538.28}, {"member": "cell 1, O 81 (InGa2)", "r²SCAN, whole hole": 538.51, "r²SCAN, half a hole": 538.91, "LAK, whole hole": 538.5}, {"member": "cell 1, O 86 (Ga2Zn)", "r²SCAN, whole hole": 538.64, "r²SCAN, half a hole": 539.14, "LAK, whole hole": 538.61}, {"member": "cell 2, O 144 (InGaZn)", "r²SCAN, whole hole": 539.07, "r²SCAN, half a hole": 539.31, "LAK, whole hole": 539.04}, {"member": "cell 2, O 155 (In2Ga)", "r²SCAN, whole hole": 538.84, "r²SCAN, half a hole": 538.97, "LAK, whole hole": 538.82}, {"member": "cell 2, O 156 (In2GaZn)", "r²SCAN, whole hole": 538.36, "r²SCAN, half a hole": 538.64, "LAK, whole hole": 538.34}, {"member": "cell 2, O 159 (GaZn3)", "r²SCAN, whole hole": 538.58, "r²SCAN, half a hole": 538.94, "LAK, whole hole": 538.54}, {"member": "cell 2, O 167 (InGaZn)", "r²SCAN, whole hole": 538.89, "r²SCAN, half a hole": 539.2, "LAK, whole hole": 538.86}, {"member": "cell 2, O 168 (InGa2)", "r²SCAN, whole hole": 538.42, "r²SCAN, half a hole": 538.82, "LAK, whole hole": 538.42}, {"member": "cell 2, O 74 (InGaZn2)", "r²SCAN, whole hole": 538.48, "r²SCAN, half a hole": 538.82, "LAK, whole hole": 538.44}, {"member": "cell 2, O 75 (InGa2Zn)", "r²SCAN, whole hole": 538.97, "r²SCAN, half a hole": 539.36, "LAK, whole hole": 538.96}, {"member": "cell 3, O 109 (InGa2)", "r²SCAN, whole hole": 538.75, "r²SCAN, half a hole": 539.19, "LAK, whole hole": 538.74}, {"member": "cell 3, O 111 (Ga2Zn)", "r²SCAN, whole hole": 538.61, "r²SCAN, half a hole": 539.07, "LAK, whole hole": 538.59}, {"member": "cell 3, O 114 (In2GaZn)", "r²SCAN, whole hole": 538.73, "r²SCAN, half a hole": 539.03, "LAK, whole hole": 538.72}, {"member": "cell 3, O 121 (In4)", "r²SCAN, whole hole": 538.38, "r²SCAN, half a hole": 538.57, "LAK, whole hole": 538.38}, {"member": "cell 3, O 122 (Ga3)", "r²SCAN, whole hole": 539.09, "r²SCAN, half a hole": 539.57, "LAK, whole hole": 539.08}, {"member": "cell 3, O 140 (InGa2Zn)", "r²SCAN, whole hole": 538.7, "r²SCAN, half a hole": 539.04, "LAK, whole hole": 538.69}, {"member": "cell 3, O 146 (InGaZn)", "r²SCAN, whole hole": 538.06, "r²SCAN, half a hole": 538.36, "LAK, whole hole": 538.04}, {"member": "cell 3, O 152 (In2GaZn)", "r²SCAN, whole hole": 539.06, "r²SCAN, half a hole": 539.32, "LAK, whole hole": 539.04}, {"member": "cell 4, O 100 (InGa2)", "r²SCAN, whole hole": 538.36, "r²SCAN, half a hole": 538.81, "LAK, whole hole": 538.33}, {"member": "cell 4, O 115 (GaZn2)", "r²SCAN, whole hole": 538.77, "r²SCAN, half a hole": 539.09, "LAK, whole hole": 538.69}, {"member": "cell 4, O 131 (Ga2Zn)", "r²SCAN, whole hole": 538.71, "r²SCAN, half a hole": 539.05, "LAK, whole hole": 538.66}, {"member": "cell 4, O 165 (InGa2Zn)", "r²SCAN, whole hole": 538.84, "r²SCAN, half a hole": 539.19, "LAK, whole hole": 538.82}, {"member": "cell 4, O 170 (In2Ga)", "r²SCAN, whole hole": 538.62, "r²SCAN, half a hole": 538.88, "LAK, whole hole": 538.59}, {"member": "cell 4, O 81 (In3Ga)", "r²SCAN, whole hole": 538.23, "r²SCAN, half a hole": 538.51, "LAK, whole hole": 538.22}, {"member": "cell 4, O 91 (In2Ga)", "r²SCAN, whole hole": 538.26, "r²SCAN, half a hole": 538.62, "LAK, whole hole": 538.24}, {"member": "cell 4, O 97 (In2GaZn)", "r²SCAN, whole hole": 538.59, "r²SCAN, half a hole": 538.94, "LAK, whole hole": 538.58}, {"member": "cell 5, O 110 (Ga2Zn)", "r²SCAN, whole hole": 539.09, "r²SCAN, half a hole": 539.55, "LAK, whole hole": 539.01}, {"member": "cell 5, O 118 (In2Ga2)", "r²SCAN, whole hole": 538.54, "r²SCAN, half a hole": 538.86, "LAK, whole hole": 538.52}, {"member": "cell 5, O 143 (InGaZn2)", "r²SCAN, whole hole": 538.36, "r²SCAN, half a hole": 538.69, "LAK, whole hole": 538.31}, {"member": "cell 5, O 146 (InGaZn2)", "r²SCAN, whole hole": 538.82, "r²SCAN, half a hole": 539.24, "LAK, whole hole": 538.79}, {"member": "cell 5, O 167 (InGa2)", "r²SCAN, whole hole": 538.64, "r²SCAN, half a hole": 539.01, "LAK, whole hole": 538.61}, {"member": "cell 5, O 79 (Ga2Zn)", "r²SCAN, whole hole": 538.98, "r²SCAN, half a hole": 539.48, "LAK, whole hole": 538.91}, {"member": "cell 5, O 83 (InGa2)", "r²SCAN, whole hole": 538.57, "r²SCAN, half a hole": 538.89, "LAK, whole hole": 538.52}, {"member": "cell 5, O 94 (In2Ga)", "r²SCAN, whole hole": 538.88, "r²SCAN, half a hole": 539.22, "LAK, whole hole": 538.87}, {"member": "cell 6, O 100 (InGaZn)", "r²SCAN, whole hole": 538.29, "r²SCAN, half a hole": 538.5, "LAK, whole hole": 538.28}, {"member": "cell 6, O 104 (InGaZn2)", "r²SCAN, whole hole": 538.25, "r²SCAN, half a hole": 538.62, "LAK, whole hole": 538.19}, {"member": "cell 6, O 121 (InGa2)", "r²SCAN, whole hole": 538.34, "r²SCAN, half a hole": 538.62, "LAK, whole hole": 538.33}, {"member": "cell 6, O 140 (InGa2)", "r²SCAN, whole hole": 538.82, "r²SCAN, half a hole": 539.03, "LAK, whole hole": 538.77}, {"member": "cell 6, O 149 (InGaZn)", "r²SCAN, whole hole": 538.35, "r²SCAN, half a hole": 538.66, "LAK, whole hole": 538.28}, {"member": "cell 6, O 158 (InGa2)", "r²SCAN, whole hole": 538.8, "r²SCAN, half a hole": 539.17, "LAK, whole hole": 538.77}, {"member": "cell 6, O 86 (InGa2)", "r²SCAN, whole hole": 538.8, "r²SCAN, half a hole": 539.21, "LAK, whole hole": 538.78}, {"member": "cell 6, O 99 (InGaZn)", "r²SCAN, whole hole": 538.56, "r²SCAN, half a hole": 538.85, "LAK, whole hole": 538.47}, {"member": "cell 7, O 110 (InGaZn)", "r²SCAN, whole hole": 538.35, "r²SCAN, half a hole": 538.71, "LAK, whole hole": 538.33}, {"member": "cell 7, O 121 (InGa2)", "r²SCAN, whole hole": 538.85, "r²SCAN, half a hole": 539.24, "LAK, whole hole": 538.84}, {"member": "cell 7, O 140 (In2GaZn)", "r²SCAN, whole hole": 538.52, "r²SCAN, half a hole": 538.74, "LAK, whole hole": 538.53}, {"member": "cell 7, O 149 (Ga2Zn)", "r²SCAN, whole hole": 538.65, "r²SCAN, half a hole": 539.14, "LAK, whole hole": 538.58}, {"member": "cell 7, O 170 (In2Ga)", "r²SCAN, whole hole": 538.57, "r²SCAN, half a hole": 538.84, "LAK, whole hole": 538.51}, {"member": "cell 7, O 74 (InGa2)", "r²SCAN, whole hole": 538.64, "r²SCAN, half a hole": 539.07, "LAK, whole hole": 538.62}, {"member": "cell 7, O 80 (GaZn3)", "r²SCAN, whole hole": 538.5, "r²SCAN, half a hole": 538.93, "LAK, whole hole": 538.44}, {"member": "cell 7, O 93 (InGa2)", "r²SCAN, whole hole": 539.04, "r²SCAN, half a hole": 539.48, "LAK, whole hole": 539.05}, {"member": "cell 8, O 106 (Ga3)", "r²SCAN, whole hole": 539.14, "r²SCAN, half a hole": 539.62, "LAK, whole hole": 539.08}, {"member": "cell 8, O 127 (Ga2)", "r²SCAN, whole hole": 538.57, "r²SCAN, half a hole": 538.96, "LAK, whole hole": 538.58}, {"member": "cell 8, O 136 (InGa2Zn)", "r²SCAN, whole hole": 538.84, "r²SCAN, half a hole": 539.14, "LAK, whole hole": 538.81}, {"member": "cell 8, O 160 (InGaZn)", "r²SCAN, whole hole": 538.17, "r²SCAN, half a hole": 538.49, "LAK, whole hole": 538.13}, {"member": "cell 8, O 164 (Ga2Zn2)", "r²SCAN, whole hole": 538.8, "r²SCAN, half a hole": 539.15, "LAK, whole hole": 538.76}, {"member": "cell 8, O 168 (GaZn2)", "r²SCAN, whole hole": 538.64, "r²SCAN, half a hole": 538.93, "LAK, whole hole": 538.58}, {"member": "cell 8, O 77 (In2GaZn)", "r²SCAN, whole hole": 538.34, "r²SCAN, half a hole": 538.69, "LAK, whole hole": 538.34}, {"member": "cell 8, O 87 (In2Ga)", "r²SCAN, whole hole": 538.47, "r²SCAN, half a hole": 538.77, "LAK, whole hole": 538.46}], "agreement": {"margin": 0.1, "all methods": {"on_each_member's_sign": {"agree": 64, "disagree": 0}, "on_each_pair's_order": {"agree": 1449, "disagree": 10, "too_close_to_tell": 557}}, "r²SCAN, half a hole against r²SCAN, whole hole": {"on_each_member's_sign": {"agree": 64, "disagree": 0}, "on_each_pair's_order": {"agree": 1477, "disagree": 4, "too_close_to_tell": 535}, "mean_difference": 0.346, "mean_absolute_difference_as_percent_of_the_mean_size": 0.1, "mean_absolute_difference_in_changes_between_members_as_percent_of_their_mean_size": 32.3}, "LAK, whole hole against r²SCAN, whole hole": {"on_each_member's_sign": {"agree": 64, "disagree": 0}, "on_each_pair's_order": {"agree": 1569, "disagree": 0, "too_close_to_tell": 447}, "mean_difference": -0.0319, "mean_absolute_difference_as_percent_of_the_mean_size": 0.0, "mean_absolute_difference_in_changes_between_members_as_percent_of_their_mean_size": 9.0}}}]}